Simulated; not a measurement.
{"formula": "La2Rh4Ge3P", "space_group": "P-4m2", "property": "orbital make-up of the electronic states", "method": {"name": "r²SCAN, with Löwdin's projections of the states", "program": "our DFT code", "known_error": "In our tests on 61 crystals, our DFT code and VASP agreed within 0.05 eV on a centre and 1 point on a share nine times in ten, but another choice of orbitals often changes a share by 10 to 60% of itself, and typically moves a centre by 0.1 eV, or by 0.3 for an early metal's d and 0.7 for a metal's p."}, "notes": ["Our DFT code projects the states on free atoms' orbitals, made orthogonal by Löwdin's method, and our own script averages over energy, so counts and shares are approximate.", "A shell's centre is the mean energy of the middle 80% of its filled states, over all its element's atoms, and its marks are the means around their 10% and 90% points. Its count includes its share of the bonds, so a formally empty shell has one too.", "Energies are from the Fermi level, and states are counted down to −12 eV, or −17 for La 5d, Ge 4s, Ge 4p and P 3p. A shell may have gaps between its marks, so its centre is a mean and needn't be a level. Weight in a distant band can pull a mark far out, and the centre too.", "Densities of states are of both spins, and are converged to about 5%, except beside narrow peaks and in dips. Those at the Fermi level are averaged over about 0.1 eV, so beside a steep edge they take in its tail.", "The rest of the states lies in shells that aren't named, such as most elements' outer s, or in no orbital, as between the atoms. Most metals' empty p shells aren't projected on, so their neighbours' counts and shares take in part of that weight.", "The d shell of La is wide enough to take in part of the neighbours' states, so its weight in the filled states and at the Fermi level can be too high.", "The f shell of La is empty in the free atom, so its count is mixed in from other states, and its weight in the filled states and at the Fermi level depends much on the projection."], "structure": {"cell": {"a": 4.303, "c": 9.873}, "sites": [["La", "2g", 0, 0.5, 0.2619], ["Rh", "1a", 0, 0, 0], ["Rh", "1b", 0.5, 0.5, 0], ["Rh", "2g", 0, 0.5, 0.6137], ["Ge", "1c", 0.5, 0.5, 0.5], ["Ge", "2g", 0, 0.5, 0.8701], ["P", "1d", 0, 0, 0.5]], "relaxed_in": "r²SCAN", "starting_structure": "a calculated one from the Alexandria database"}, "values": {"filled_shells": {"La 5d": {"electrons_per_atom": 2.1, "centre_eV": -2.84, "lower_mark_eV": null, "upper_mark_eV": -0.4}, "La 4f": {"electrons_per_atom": 0.2, "centre_eV": -1.97, "lower_mark_eV": -5.4, "upper_mark_eV": -0.3}, "Rh 4d": {"electrons_per_atom": 8.3, "centre_eV": -2.88, "lower_mark_eV": -5.0, "upper_mark_eV": -1.3}, "Ge 4s": {"electrons_per_atom": 1.4, "centre_eV": -9.19, "lower_mark_eV": -9.9, "upper_mark_eV": -4.8}, "Ge 4p": {"electrons_per_atom": 2.7, "centre_eV": -3.43, "lower_mark_eV": -5.7, "upper_mark_eV": -0.7}, "P 3p": {"electrons_per_atom": 3.5, "centre_eV": -4.16, "lower_mark_eV": -6.6, "upper_mark_eV": -0.8}}, "states_at_the_fermi_level_per_eV_per_atom": 0.45, "mean_states_per_eV_per_atom_in_ranges_from_the_fermi_level": {"−1.5 to 0 eV": 0.57, "−0.3 to 0 eV": 0.42, "0 to 0.3 eV": 0.49, "0 to 1.5 eV": 0.48}, "shares_at_the_fermi_level_percent": {"Rh 4d": 34, "La 5d": 27, "Ge 4p": 25, "P 3p": 3, "La 4f": 3, "Ge 4s": 2, "the rest": 6}, "states_at_the_fermi_level_per_eV_per_atom_of_its_element": {"La 5d": 0.61, "La 4f": 0.063, "Rh 4d": 0.38, "Ge 4s": 0.031, "Ge 4p": 0.38, "P 3p": 0.16}}, "ground_state": {"method": "r²SCAN", "program": "our DFT code", "energy_above_hull_meV_per_atom": 25, "magnetic_order": "none"}, "notes_on_the_results": {"notes": ["Part of La 5d lies far down, among the s bands, which pull its lower mark down to −8.3 eV, so that isn't given as a value.", "Within 1.5 eV of the Fermi level the density of states, per eV and atom and averaged over about 0.1 eV, is highest (0.76) at −1.10 eV. Within 1.5 eV of the Fermi level it is lowest (0.31) at the upper end of that range."]}, "run_times": {"this_property": ["Our DFT code, r²SCAN single point with density of states (10 atoms, 256 k-points, 1,575-point k-mesh for the density of states): 32 s on 16 vCPUs (AMD EPYC)."]}}